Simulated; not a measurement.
{"formula": "Ag2AsPSe4", "space_group": "P1", "property": "surface energy and band edges", "of": {"face": "(1 0 0)", "terminations": ["half a plane of Se, with Se at 1.94 Å and Ag at 2.08 Å beneath it as cut", "half a plane of Se, with P at 0.18 Å beneath it as cut"]}, "method": {"name": "r²SCAN+rVV10 on a slab", "program": "dft"}, "notes": ["The cut leaves half of one plane on each side, and a face that ends in a whole plane can have very different values.", "The cut breaks 2.8 Ag–Se (2.60 to 2.66 Å) and 1.4 P–Se (2.25 Å) bonds per nm², for the two new faces together.", "The slab's two sides differ, so its energy and stress are their means, and any pair of numbers is in the order of the terminations.", "The slab is bare and stoichiometric. A learned potential (PET-OMat) chose its cut.", "The remaining notes are on the crystal's structure and ground state.", "r²SCAN+rVV10 puts Cu's and Ag's filled d levels too high, so such a compound's gap is typically 0.6 to 1.1 eV too narrow, and can close."], "caution": "Some of these results are doubtful; see the notes after them.", "values": {"mean_surface_energy_J_per_m2": null, "ionisation_energy_eV": null, "electron_affinity_eV": null}, "structure": {"cell": {"a": 5.795, "b": 5.79, "c": 6.183, "alpha": 90.95, "beta": 91.35, "gamma": 99.41}, "sites": [["Ag", "1a", 0, 0, 0], ["Ag", "1a", -0.0169, 1.0108, 0.4965], ["As", "1a", 0.3582, 0.618, 0.8109], ["P", "1a", 0.5884, 0.3524, 0.3123], ["Se", "1a", 0.2408, 0.4038, 0.1378], ["Se", "1a", 0.3958, 0.2453, 0.6279], ["Se", "1a", 0.6195, 0.9776, 0.2375], ["Se", "1a", 0.9596, 0.6384, 0.7433]], "relaxed_in": "r²SCAN+rVV10", "starting_structure": "a calculated one from the Alexandria database", "slab": {"atoms": 64, "thickness_A": 22.9, "surface_cell": {"a": 6.18, "b": 11.58, "gamma": 89.1}}}, "ground_state": {"method": "r²SCAN+rVV10", "program": "dft", "energy_above_hull_meV_per_atom": 87, "magnetic_order": "none"}, "notes_on_the_results": {"notes": ["As cut, the slab has an electric field inside, from a polar cut or from charge that passes between its sides, and it wasn't relaxed. Another termination of this face needn't have one. Such a field tilts a slab's levels, and makes its energy depend on its thickness. So its figures are unreliable, and none is given as a value."], "on_the_method": {"known_error": "None applies, since it gives no value."}}, "run_times": {"this_property": ["The learned potential PET-OMat, first guess at the structure, which DFT may not use (8 atoms): 12 s on 4 vCPUs (AMD EPYC).", "The learned potential PET-OMat, screening and relaxations of candidate slabs, 6 runs (at most 128 atoms): from 43 s (1 face) to 6.2 min (13 faces) on 16 vCPUs, summing to 12 min.", "r²SCAN+rVV10 single point, 43 runs: from 10 s (16 atoms, 36 k-points) to 10 min (80 atoms, 35 k-points, cell with vacuum) on 16 vCPUs, summing to 95 min.", "r²SCAN+rVV10 single point, 8 runs: from 17 s (8 atoms, 4×4×4 k-mesh) to 41 s (24 atoms, 4 k-points, cell with vacuum) on 4 vCPUs (Intel Xeon), summing to 3.9 min.", "r²SCAN+rVV10 relaxation in a fixed cell, 7 runs (cell with vacuum): from 40 s (24 atoms, 6 k-points, 7 steps) to 2.6 min (40 atoms, 9 k-points, 9 steps) on 16 vCPUs (Intel Xeon), summing to 11 min.", "r²SCAN+rVV10 single point with band energies, 3 runs (40 atoms, cell with vacuum): from 2.0 min to 2.7 min (both of those: 12 k-points, bands at 20 k-points) on 16 vCPUs (Intel Xeon), summing to 7.3 min.", "r²SCAN+rVV10 single point with band energies, 2 runs (8 atoms, 48 k-points, bands at 1 k-point): 19 s each on 4 vCPUs (Intel Xeon).", "HSE06 single point with band energies (8 atoms, 48 k-points, bands at 10 k-points): 40 s on 16 vCPUs (Intel Xeon).", "HSE06 single point, 3 runs (24 atoms, cell with vacuum): from 55 s (4 k-points) to 84 s (6 k-points) on 16 vCPUs (Intel Xeon), summing to 3.4 min.", "Together these used 35 vCPU-hours.", "These runs were for 11 cuts of its faces together."]}}